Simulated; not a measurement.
{"formula": "Sr2Pd3SnGe4", "space_group": "P-4m2", "property": "orbital make-up of the electronic states", "method": {"name": "r²SCAN, with Löwdin's projections of the states", "program": "our DFT code", "known_error": "In our tests on 61 crystals, our DFT code and VASP agreed within 0.05 eV on a centre and 1 point on a share nine times in ten, but another choice of orbitals often changes a share by 10 to 60% of itself, and typically moves a centre by 0.1 eV, or by 0.3 for an early metal's d and 0.7 for a metal's p."}, "notes": ["Our DFT code projects the states on free atoms' orbitals, made orthogonal by Löwdin's method, and our own script averages over energy, so counts and shares are approximate.", "A shell's centre is the mean energy of the middle 80% of its filled states, over all its element's atoms, and its marks are the means around their 10% and 90% points. Its count includes its share of the bonds, so a formally empty shell has one too.", "Energies are from the Fermi level, and states are counted down to −12 eV, or −17 for Sn 5s, Sn 5p, Ge 4s and Ge 4p. A shell may have gaps between its marks, so its centre is a mean and needn't be a level. Weight in a distant band can pull a mark far out, and the centre too.", "Densities of states are of both spins, and are converged to about 5%, except beside narrow peaks and in dips. Those at the Fermi level are averaged over about 0.1 eV, so beside a steep edge they take in its tail.", "The rest of the states lies in shells that aren't named, such as most elements' outer s, or in no orbital, as between the atoms. Most metals' empty p shells aren't projected on, so their neighbours' counts and shares take in part of that weight.", "The empty d shell of Sr is projected on for the shares, and not for the counts.", "The d shell of Sr is wide enough to take in part of the neighbours' states, so its weight at the Fermi level can be too high.", "These states are calculated without spin–orbit coupling, which would split Sn 5p."], "structure": {"cell": {"a": 4.363, "c": 10.937}, "sites": [["Sr", "2g", 0, 0.5, 0.262], ["Pd", "1a", 0, 0, 0], ["Pd", "2g", 0, 0.5, 0.6207], ["Sn", "1b", 0.5, 0.5, 0], ["Ge", "1c", 0.5, 0.5, 0.5], ["Ge", "1d", 0, 0, 0.5], ["Ge", "2g", 0, 0.5, 0.8478]], "relaxed_in": "r²SCAN", "starting_structure": "a calculated one from the Alexandria database"}, "values": {"filled_shells": {"Pd 4d": {"electrons_per_atom": 9.3, "centre_eV": -3.4, "lower_mark_eV": -4.9, "upper_mark_eV": -1.8}, "Sn 5s": {"electrons_per_atom": 1.3, "centre_eV": -7.95, "lower_mark_eV": -10.9, "upper_mark_eV": -2.5}, "Sn 5p": {"electrons_per_atom": 2.6, "centre_eV": -4.03, "lower_mark_eV": -9.3, "upper_mark_eV": -1.1}, "Ge 4s": {"electrons_per_atom": 1.5, "centre_eV": -8.53, "lower_mark_eV": -10.6, "upper_mark_eV": -2.4}, "Ge 4p": {"electrons_per_atom": 3.0, "centre_eV": -3.01, "lower_mark_eV": -6.2, "upper_mark_eV": -0.5}}, "states_at_the_fermi_level_per_eV_per_atom": 0.34, "mean_states_per_eV_per_atom_in_ranges_from_the_fermi_level": {"−1.5 to 0 eV": 0.48, "−0.3 to 0 eV": 0.41, "0 to 0.3 eV": 0.31, "0 to 1.5 eV": 0.31}, "shares_at_the_fermi_level_percent": {"Ge 4p": 46, "Pd 4d": 20, "Sr 4d": 16, "Ge 4s": 7, "Sn 5p": 4, "Sn 5s": 1, "the rest": 7}, "states_at_the_fermi_level_per_eV_per_atom_of_its_element": {"Sr 4d": 0.27, "Pd 4d": 0.22, "Sn 5s": 0.049, "Sn 5p": 0.14, "Ge 4s": 0.055, "Ge 4p": 0.38}}, "ground_state": {"method": "r²SCAN", "program": "our DFT code", "energy_above_hull_meV_per_atom": 40, "magnetic_order": "none"}, "notes_on_the_results": {"notes": ["Within 1.5 eV of the Fermi level the density of states, per eV and atom and averaged over about 0.1 eV, is highest (0.56) at −1.00 eV. Within 1.5 eV of the Fermi level it is lowest (0.22) at +1.25 eV."]}, "run_times": {"this_property": ["Our DFT code, r²SCAN single point with density of states, 2 runs (10 atoms, 256 k-points, 1,350-point k-mesh for the density of states): 29 to 33 s each on 16 vCPUs (AMD EPYC).", "Of these, the runs added for the analysis of the shells (methods run: r²SCAN) used 8.8 vCPU-minutes.", "Of these, the runs added for the analysis of the Fermi level (methods run: r²SCAN) used 7.7 vCPU-minutes.", "A calculation may also rest on runs that weren't added for it."]}}